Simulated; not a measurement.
{"formula": "PtAl4B", "space_group": "I4_1/amd", "property": "relaxed structure and formation energy", "method": {"name": "r²SCAN", "program": "dft", "known_error": "On alloys and other crystals with few anions or none in our tests, it missed measured formation enthalpies by 0.05 eV per atom and volumes by 1.5% on average. Its competing phases and elements may have used any of our builds. Put on one zero, their energies agreed within 0.13 meV per atom in nine of ten, but about one magnetic run in fifty ended in another state."}, "notes": ["A learned potential took the relaxation's first steps, and DFT finished it. No distortion of lower symmetry was looked for, except any that an order of spins or orbitals brings, so the crystal may be unstable against one.", "The values with spin–orbit coupling rest on a further run, with no atom moved. All the others leave it out.", "The hull is built from a list of measured and predicted phases of these elements, in the same method. Most of those were relaxed by a learned potential and then loosely by DFT, which in a few left the potential's cell as it was.", "In our tests the cohesive energies of 22 transition metals missed by 0.4 eV per atom on average, and a compound carries its elements' errors in proportion.", "The states at the Fermi level are averaged over about 0.1 eV.", "The formation energy is relative to fcc Pt, fcc Al and α-rhombohedral B.", "Our list of phases has no other structure of this formula, so none was compared."], "structure": {"origin_choice": 2, "cell": {"a": 5.676, "c": 11.27}, "sites": [["Pt", "4a", 0, 0.75, 0.125], ["Al", "16f", 0.2633, 0, 0], ["B", "4b", 0, 0.25, 0.375]], "relaxed_in": "r²SCAN", "before_relaxation": {"source": "a guess, made by putting other elements into another crystal's structure, and relaxing or resizing it with learned potentials", "space_group": "I4_1/amd", "origin_choice": 2, "cell": {"a": 5.664, "c": 11.055}, "sites": [["Pt", "4a", 0, 0.75, 0.125], ["Al", "16f", 0.2686, 0, 0], ["B", "4b", 0, 0.25, 0.375]]}}, "values": {"formation_energy_eV_per_atom": -0.485, "energy_above_hull_meV_per_atom": 19, "cohesive_energy_eV_per_atom": 4.86, "band_gap_eV": 0.0, "states_at_fermi_level_per_eV_per_atom": 0.31, "unenhanced_sommerfeld_coefficient_mJ_per_K2_per_mol_of_atoms": 0.74, "density_g_per_cm3": 5.74, "volume_Å3_per_atom": 15.13, "magnetic_order": "none", "formation_energy_with_spin_orbit_eV_per_atom": -0.487, "band_gap_with_spin_orbit_eV": 0.0, "states_at_fermi_level_with_spin_orbit_per_eV_per_atom": 0.29, "dimensions_of_bonding": 3, "is_polar": false, "nearest_neighbours_Å": {"Al–B": 2.41, "Pt–Al": 2.5}, "neighbours": {"Pt": "8 Al at 2.50 Å [cube]", "Al": "2 B at 2.41 Å, 2 Pt at 2.50 Å and 6 Al at 2.69 to 2.99 Å", "B": "8 Al at 2.41 Å [BAl₈ cube]"}, "shortest_distances_of_other_pairs_Å": {"Pt–Pt": 4.0}, "lowest_mixture_of_other_formulas": [{"formula": "Pt8Al21", "space_group": "I4_1/a", "share_of_atoms": 0.604, "formation_energy_eV_per_atom": -0.809, "structure_is_from": "the Materials Project"}, {"formula": "Al23B50", "space_group": "P-1", "share_of_atoms": 0.243, "formation_energy_eV_per_atom": -0.065, "structure_is_from": "the Materials Project"}, {"formula": "Al", "share_of_atoms": 0.152}], "energy_above_that_mixture_meV_per_atom": 19}, "notes_on_the_results": {"notes": ["The relaxed crystal is itself among the listed phases, one built by analogy with a form of PtGaAl₄.", "No lower state came from starting with parallel or opposed spins."]}, "run_times": {"relaxation_and_ground_state": ["The learned potential PET-MAD, first guess at the structure, which DFT may not use (12 atoms): 12 s on 4 vCPUs (AMD EPYC).", "r²SCAN single point, 7 runs (12 atoms): from 5 s (6×6×6 k-mesh, light settings) to 15 s (200 k-points, spin-polarised, light settings) on 4 vCPUs (AMD EPYC), summing to 66 s.", "r²SCAN single point, 4 runs (24 atoms, spin-polarised, light settings): from 13 s (100 k-points) to 17 s (108 k-points) on 16 vCPUs (AMD EPYC), summing to 59 s.", "r²SCAN relaxation, 2 runs (12 atoms): 9 s (245 k-points, 6 steps) and 23 s (600 k-points, 4 steps) on 16 vCPUs.", "r²SCAN single point with band energies (12 atoms, 245 k-points, bands at 114 k-points): 6 s on 16 vCPUs (AMD EPYC).", "r²SCAN single point with density of states (12 atoms, 5×5×5 k-mesh, 10×10×10 k-mesh for the density of states): 13 s on 4 vCPUs (AMD EPYC).", "r²SCAN+SOC single point with density of states (12 atoms, 5×5×5 k-mesh, 10×10×10 k-mesh for the density of states): 12 s on 16 vCPUs (AMD EPYC).", "Together these used 35 vCPU-minutes."]}}